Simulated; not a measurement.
{"formula": "ZnNiCr4S8", "space_group": "F-43m", "property": "Bader charges", "method": {"name": "r²SCAN, with Bader's analysis of the density", "program": "our DFT code", "known_error": "In our tests on over 100 crystals, our DFT code's and VASP's mean charges of an element differed by 0.01 e in the median, and by about 0.3 e at most, in perchlorates, where our DFT code's match a calculation with all the electrons."}, "notes": ["A Bader charge is not an oxidation state: in a salt it's usually smaller, and in an alloy it also counts how the atoms share the space.", "Our own script averages the atoms' charges, and gives any maximum of the density on a bond between two like atoms of a non-metal or metalloid to those atoms.", "The remaining notes are on the crystal's structure and ground state.", "r²SCAN's large moments can open a gap in a chalcogenide or pnictide of Fe, Co or Ni that is really a metal, as FeSe is, though a real gap may also be over twice as wide.", "r²SCAN can choose the wrong magnetic order, or give one to a crystal that really has none."], "caution": "The crystal's structure or ground state is in some doubt; see the notes after the results.", "values": {"mean_charges_e": {"Zn": 0.98, "Ni": 0.82, "Cr": 1.42, "S": -0.93}, "mean_basin_volumes_Å3": {"Zn": 13.1, "Ni": 13.3, "Cr": 9.5, "S": 22.6}}, "structure": {"cell": {"a": 9.935}, "sites": [["Zn", "4a", 0, 0, 0], ["Ni", "4c", 0.25, 0.25, 0.25], ["Cr", "16e", 0.6243, 0.6243, 0.6243], ["S", "16e", 0.3824, 0.3824, 0.3824], ["S", "16e", 0.8654, 0.8654, 0.8654]], "relaxed_in": "r²SCAN", "starting_structure": "a calculated one, made by putting other elements into a structure from the Materials Project or the Crystallography Open Database and relaxing it with the learned potential PET-OMat"}, "ground_state": {"method": "r²SCAN", "program": "our DFT code", "energy_above_hull_meV_per_atom": 3, "magnetic_order": "ferrimagnetic"}, "notes_on_the_results": {"notes": ["The remaining notes are on the crystal's structure and ground state.", "A distortion to a lower symmetry strains the crystal by up to 1.3% and shifts atoms by up to 0.05 Å, which is averaged out in the structure that is given."]}, "run_times": {"this_property": ["Our DFT code, r²SCAN single point with Bader charges (28 atoms, 108 k-points, spin-polarised): 71 s on 16 vCPUs (AMD EPYC)."]}}